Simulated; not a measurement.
{"formula": "Nb2Rh2In", "space_group": "P4/mbm", "property": "relaxed structure and formation energy", "method": {"name": "r²SCAN", "program": "dft", "known_error": "On alloys and other crystals with few anions or none in our tests, it missed measured formation enthalpies by 0.05 eV per atom and volumes by 1.5% on average. Its competing phases and elements may have used any of our builds. Put on one zero, their energies agreed within 0.13 meV per atom in nine of ten, but about one magnetic run in fifty ended in another state."}, "notes": ["A learned potential took the relaxation's first steps, and DFT finished it. No distortion of lower symmetry was looked for, except any that an order of spins or orbitals brings, so the crystal may be unstable against one.", "The hull is built from a list of measured and predicted phases of these elements, in the same method. Most of those were relaxed by a learned potential and then loosely by DFT, which in a few left the potential's cell as it was.", "In our tests the cohesive energies of 22 transition metals missed by 0.4 eV per atom on average, and a compound carries its elements' errors in proportion.", "The states at the Fermi level are averaged over about 0.1 eV.", "The formation energy is relative to bcc Nb, fcc Rh and tetragonal In.", "Our list of phases has no other structure of this formula, so none was compared."], "values": {"formation_energy_eV_per_atom": -0.4, "energy_above_hull_meV_per_atom": 46, "cohesive_energy_eV_per_atom": 5.63, "band_gap_eV": 0.0, "states_at_fermi_level_per_eV_per_atom": 0.55, "unenhanced_sommerfeld_coefficient_mJ_per_K2_per_mol_of_atoms": 1.3, "density_g_per_cm3": 9.82, "volume_Å3_per_atom": 17.13, "magnetic_order": "none", "dimensions_of_bonding": 3, "is_polar": false, "nearest_neighbours_Å": {"Nb–Rh": 2.67, "In–In": 2.96}, "neighbours": {"Nb": "6 Rh (2 at 2.67 and 4 at 2.70 Å), 2 Nb at 2.96 Å and 4 In at 3.20 Å", "Rh": "6 Nb (2 at 2.67 and 4 at 2.70 Å), 3 Rh (1 at 2.75 and 2 at 2.96 Å) and 2 In at 2.99 Å", "In": "2 In at 2.96 Å, 4 Rh at 2.99 Å and 8 Nb at 3.20 Å"}, "lowest_mixture_of_other_formulas": [{"formula": "Rh2NbIn", "space_group": "I4/mmm", "share_of_atoms": 0.6, "formation_energy_eV_per_atom": -0.525, "structure_is_from": "OQMD"}, {"formula": "Nb3Rh", "space_group": "Pm-3n", "share_of_atoms": 0.333, "formation_energy_eV_per_atom": -0.315, "structure_is_from": "the Materials Project"}, {"formula": "RhIn3", "space_group": "P4_2/mnm", "share_of_atoms": 0.067, "formation_energy_eV_per_atom": -0.392, "structure_is_from": "the Materials Project"}], "energy_above_that_mixture_meV_per_atom": 46}, "structure": {"cell": {"a": 7.603, "c": 2.964}, "sites": [["Nb", "4g", 0.1657, 0.6657, 0], ["Rh", "4h", 0.3719, 0.8719, 0.5], ["In", "2b", 0, 0, 0.5]], "relaxed_in": "r²SCAN", "before_relaxation": {"source": "a calculated one from the Alexandria database", "space_group": "P4/mbm", "cell": {"a": 7.663, "c": 2.99}, "sites": [["Nb", "4g", 0.166, 0.666, 0], ["Rh", "4h", 0.3721, 0.8721, 0.5], ["In", "2b", 0, 0, 0.5]]}}, "notes_on_the_results": {"notes": ["No lower state came from starting with parallel or opposed spins."]}, "run_times": {"relaxation_and_ground_state": ["The learned potential PET-MAD, first guess at the structure, which DFT may not use (10 atoms): 22 s on 4 vCPUs (AMD EPYC).", "r²SCAN single point, 10 runs: from 8 s (10 atoms, 192 k-points, light settings) to 30 s (20 atoms, 96 k-points, spin-polarised, light settings) on 4 vCPUs (AMD EPYC), summing to 3.1 min.", "r²SCAN single point (20 atoms, 96 k-points, spin-polarised, light settings): 14 s on 16 vCPUs (AMD EPYC).", "r²SCAN relaxation (10 atoms, 224 k-points, 6 steps): 19 s on 4 vCPUs (AMD EPYC).", "r²SCAN single point with band energies (10 atoms, 252 k-points, bands at 148 k-points): 9 s on 16 vCPUs (AMD EPYC).", "Together these used 21 vCPU-minutes."]}}